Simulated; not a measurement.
{"formula": "Nb2AlC", "space_group": "P6_3/mmc", "property": "relaxed structure and ground state", "method": {"name": "BLYP", "program": "dft", "in_general": "The crystal is relaxed with density functional theory in a plane-wave PAW code, using BLYP, a GGA functional, with spin. DFT starts from a learned potential's guess (PET-MAD or PET-OMat) where that lies near the starting structure, and from the starting structure too where the guess goes far. A few collinear magnetic orders are tried wherever a moment survives, and the relaxation keeps the starting symmetry unless such an order lowers it. All this is at 0 K, for perfectly ordered crystals, without zero-point energy, spin–orbit coupling, a Hubbard U or long-range dispersion forces."}, "values": {"volume_Å3_per_atom": 15.19, "density_g_per_cm3": 6.15, "formation_energy_eV_per_atom": -0.496, "band_gap_eV": 0.0, "magnetic_order": "none"}, "structure": {"cell": {"a": 3.168, "c": 13.982}, "sites": [["Nb", "4f", "1/3", "2/3", 0.5893], ["Al", "2c", "1/3", "2/3", 0.25], ["C", "2a", 0, 0, 0]], "relaxed_in": "BLYP", "starting_structure": "a calculated one from the Materials Project", "before_relaxation": {"space_group": "P6_3/mmc", "cell": {"a": 3.123, "c": 13.938}, "sites": [["Nb", "4f", "1/3", "2/3", 0.5897], ["Al", "2c", "1/3", "2/3", 0.25], ["C", "2a", 0, 0, 0]]}}, "notes_on_the_results": {"notes": ["Relaxed Nb₂AlC: space group P6_3/mmc, 8 atoms in the primitive cell, 15.19 Å³ per atom, 6.15 g/cm³", "Neighbours: Nb has 3 C at 2.21 Å, 3 Al at 2.90 Å and 9 Nb (3 at 3.10 and 6 at 3.17 Å). Al has 6 Nb at 2.90 Å and 6 Al at 3.17 Å [anticuboctahedron]. C has 6 Nb at 2.21 Å [CNb₆ octahedron].", "Formation energy: −0.496 eV per atom, from bcc Nb (space group Im-3m), fcc Al (space group Fm-3m) and graphite (space group P6_3/mmc).", "Magnetism: no moments. No lower state came from starting with parallel spins.", "Band gap (BLYP): none, so it is a metal. The density of states at the Fermi level, averaged over about 0.1 eV, is 0.47 per eV per atom."]}, "run_times": {"this_calculation": ["BLYP single point, 5 runs (8 atoms): from 8 s (363 k-points, light settings) to 16 s (363 k-points, spin-polarised, light settings) on 4 vCPUs (Intel Xeon), summing to 56 s.", "BLYP relaxation (8 atoms, 432 k-points, 6 steps): 17 s on 4 vCPUs (Intel Xeon).", "BLYP single point with band energies (8 atoms, 432 k-points, bands at 164 k-points): 33 s on 4 vCPUs (Intel Xeon).", "Together these used 7.1 vCPU-minutes."]}}